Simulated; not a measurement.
{"material": "amorphous In₈₈Ga₆Si₆ oxide", "nominal_atomic_percent": {"Ga": 2.37, "In": 34.78, "O": 60.47, "Si": 2.37}, "how_its_cells_were_made": "The learned potential PET-MAD-S 1.6 cooled 6 melts of about 100 atoms (starting temperature 3100 to 3500 K) at 68 to 220 K/ps, with its pressure corrected to DFT's, to 45% of their starting temperature, and then to 300 K in a few ps. VASP, in r²SCAN+rVV10 without spin, then relaxed each glass's atoms and volume at 0 K. Springs kept the hot anions from pairing. So fast a quench leaves more disorder than a real glass has, and the composition may really crystallise or unmix.", "cell": "Number 5 of 6. One cell's values scatter about the glass's.", "atoms_in_the_cell": {"Ga": 2, "In": 34, "O": 60, "Si": 3}, "structure": {"method": "A learned potential's quench, last relaxed in r²SCAN+rVV10 by our DFT code.", "cubic_cell_side_angstrom": 10.883, "positions_angstrom": {"Ga": [[4.2, 4.99, 4.47], [5.94, 5.51, 7.43]], "In": [[7.04, 1.64, 1.64], [9.79, 1.55, 0.03], [3.49, 7.36, 6.78], [9.69, 2.78, 3.14], [2.35, 9.81, 3.52], [0.82, 6.01, 8.07], [1.85, 2.37, 8.5], [2.25, 1.64, 0.6], [7.24, 3.83, 9.71], [4.94, 10.06, 1.2], [9.05, 5.69, 5.93], [7.99, 9.52, 0.45], [6.82, 0.54, 4.67], [2.95, 8.73, 9.82], [8.53, 9.11, 5.9], [8.88, 6.64, 2.82], [6.96, 4.33, 3.75], [4.88, 1.17, 9.46], [3.69, 1.79, 3.64], [6.27, 6.73, 0.41], [10.59, 4.6, 10.73], [0.37, 7.89, 0.71], [3.59, 5.01, 9.6], [1.25, 3.99, 5.65], [4.77, 2.91, 6.73], [3.52, 7.0, 2.17], [5.98, 8.7, 8.51], [7.86, 0.84, 8.18], [0.39, 0.49, 5.76], [4.01, 10.61, 6.37], [0.71, 7.76, 5.46], [9.87, 10.05, 3.05], [8.8, 6.91, 8.84], [6.11, 8.3, 3.87]], "O": [[8.7, 2.95, 1.29], [5.81, 5.48, 9.52], [0.03, 5.71, 1.65], [6.02, 10.75, 8.22], [2.37, 7.47, 0.57], [7.14, 5.77, 2.1], [5.5, 7.22, 7.04], [7.52, 7.93, 10.12], [0.43, 2.8, 0.76], [6.18, 2.56, 8.37], [3.55, 10.86, 10.64], [10.2, 7.26, 6.98], [8.93, 4.68, 4.05], [2.35, 5.68, 3.23], [7.92, 9.79, 3.9], [4.94, 8.34, 10.42], [3.31, 3.02, 1.78], [8.94, 0.23, 1.46], [2.58, 8.6, 5.31], [5.46, 0.7, 2.7], [7.78, 5.4, 7.57], [0.93, 2.24, 6.69], [10.79, 6.51, 4.0], [2.48, 0.41, 5.03], [3.22, 3.53, 5.03], [0.56, 3.91, 3.65], [0.88, 9.27, 9.99], [8.65, 5.19, 10.27], [2.53, 0.62, 2.34], [6.51, 0.26, 0.08], [0.4, 10.31, 7.57], [4.74, 6.64, 3.92], [3.58, 1.38, 7.69], [10.49, 1.05, 3.89], [8.69, 2.33, 9.35], [5.82, 4.58, 5.57], [4.18, 4.7, 7.58], [9.35, 8.24, 1.55], [7.99, 7.23, 4.72], [10.7, 6.68, 9.83], [10.56, 4.62, 6.84], [9.43, 10.53, 9.6], [3.41, 2.78, 9.96], [5.84, 3.17, 0.61], [1.94, 6.04, 6.16], [5.06, 1.48, 5.31], [2.72, 6.8, 8.75], [5.65, 9.67, 5.36], [8.36, 0.41, 6.25], [6.48, 8.54, 1.76], [3.76, 9.19, 7.89], [1.37, 4.33, 9.28], [7.93, 8.54, 7.72], [7.59, 2.27, 3.68], [0.79, 0.98, 9.72], [4.32, 5.37, 0.86], [5.08, 3.98, 3.05], [10.47, 9.46, 5.07], [0.76, 9.06, 2.5], [4.06, 8.93, 2.72]], "Si": [[0.13, 10.42, 9.12], [0.77, 5.43, 3.09], [4.64, 3.86, 1.47]]}}, "density": {"method": "The volume that VASP's r²SCAN+rVV10 gave after the learned potential's quench.", "known_error": "It was 4% from the measured density (root mean square) in 45 oxide glasses and dense films.", "g_per_cm3": 6.55}, "thermal_conductivity": {"method": "Calculated by the harmonic theory of Allen and Feldman, in r²SCAN+rVV10 without spin, by our plane-wave PAW DFT code. That relaxed the cell's atoms again at its volume, to 0.003 eV/Å, and found its force constants by perturbation theory, at 500 eV and Γ. They were interpolated to 4×4×4 wavevectors, with the long-ranged forces of the Born charges. A mode's diffusivity sums its couplings to the others by the heat flux, and we gave that sum's delta function a Gaussian's standard deviation of 1 meV, which is four spacings of the lower half of the modes. The modes have Bose–Einstein statistics, and the structure is frozen at every temperature. Anharmonicity, the long free paths of sound waves, any electrons' heat and a film's interfaces are left out.", "known_error": "It usually reads low, and it failed its check on films. For about 55 bulk oxide glasses at room temperature, it gave a median 0.8 of the measured value, and 0.65 to 1.1 for eight in ten. About a quarter of those were measured as diffusivities, which we multiplied by our own heat capacities. For 19 oxide and nitride films the median was 0.8 too, but that range was 0.5 to 1.6, and it predicted the changes between one laboratory's films no better than assuming none. In–Zn and In–Ga–Zn oxides read 0.45 to 0.75, and no oxide of Hf or Zr could be checked. Other temperatures are nearly unchecked, and the cold values can be much lower still, as Si₃N₄'s was at 100 K.", "cautions": ["Some of these results are doubtful; see the notes after them."], "at_300_k_w_per_m_k": 0.774, "along_x_y_and_z_at_300_k_w_per_m_k": [0.774, 0.753, 0.796], "by_temperature_w_per_m_k": {"100 K": 0.441, "150 K": 0.578, "200 K": 0.671, "250 K": 0.733, "300 K": 0.774, "400 K": 0.824, "500 K": 0.85, "600 K": 0.865}, "notes_on_the_results": {"cautions": ["In this cell, the Bragg reflections are near or over our limit for a glass, so there may be some crystalline order."]}}, "dielectric_response": {"method": "Perturbation theory in r²SCAN+rVV10 by our DFT code, on a shifted 2×2×2 mesh, with the ions' part from the harmonic modes at Γ. One soft mode can dominate that part in a cell.", "known_error": "These weren't themselves checked against measurements. In 356 oxide cells both constants were a median 2% above those of a method in VASP, whose static constant erred by about 25% against measured oxides. That one was 1.6 to 1.8 times too high for five of nine films with much La or Zr, and only 0.4 to 0.6 of the four highest measured constants, those of Nb₂O₅, SrTa₂O₆, LaLuO₃ and a bismuth borate.", "electronic_dielectric_constant": 4.33, "static_dielectric_constant": 15.7, "mean_born_charges_e": {"Ga": 3.04, "In": 3.26, "O": -2.11, "Si": 3.32}}, "notes_on_the_results": {"remarks": ["1 of the 6 melts showed Bragg peaks at first, and ended amorphous only when cooled again, faster."]}, "run_times": ["r²SCAN+rVV10 relaxation, perturbation theory with a field and Allen–Feldman sums in our DFT code (99 atoms): 656 s on 16 vCPUs (AMD EPYC)."]}